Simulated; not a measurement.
{"material": "amorphous Ti₀.₉Sm₀.₁O₁.₁₉N₀.₅₁ on monolayer MoS₂", "family": "amorphous insulators on monolayer channels", "design": {"channel": "MoS2", "host": "Ti", "guest": "Sm", "share": 0.1, "nitrogen": 0.3}, "what": "one periodic stack of amorphous Ti₀.₉Sm₀.₁O₁.₁₉N₀.₅₁ and monolayer MoS₂, with two interfaces", "formula": "Mo12Sm4Ti37H8N22O51S24", "method": "A stack is periodic, with one perfect trigonal prismatic sheet of 12 formula units between the two faces of a film of the insulator. The film was melted and quenched alone by the learned potential PET-MAD, with every mass set to 25 u, and four hydrogens on each face, which extra anions balance (two H₂O in an oxide). Restraints kept it within 21 Å, the anions apart, and each hydrogen on an anion near its face. That potential, with D3's dispersion, laid the sheet on the film and set the stack's height. Then r²SCAN+rVV10 relaxed its atoms for up to about eight steps at Γ, and r²SCAN at one other k-point lined up the sheet and the film's middle by the potentials at their atoms. The insulator's edges are medians over 6 cells of the glass alone, which PET-MAD quenched and r²SCAN relaxed. They are from PBE0 with 1/ε∞ of exact exchange, in one snapshot of PET-MAD's zero-point and 300 K vibrations. The sheet is cut from the 2H crystal, as r²SCAN+rVV10 relaxes that. Its edges are the free sheet's in HSE06, each moved as spin–orbit coupling moves r²SCAN's. The code is our DFT code, but for the crystal, the spin–orbit shifts and the glass's ε∞, which are VASP's.", "check_against_measurements": {"summary": "This method failed its check, against 20 barriers for holes by photoemission on MoS₂ and WS₂ of one or more layers. A change of insulator was 1.31 eV off (root mean square), where 0.5 was allowed and predicting no change gives 1.28. The values were 1.0 eV off, and the worst, one each of TiO₂ and ZnO, 2.5 eV. Three changes of channel on silica were 0.95 eV off, against 0.57. Six conduction edges by internal photoemission were from 0.4 eV too low to 1.4 eV too high. These figures are from before hydrogen was tethered to the anions in the melt. The channel's gap, which the barrier for electrons subtracts, is unchecked, as are the density, the permittivity and the bonds.", "properties": {}}, "known_limit": "Where our DFT code holds a lanthanide's 4f shell in the core, it uses pslibrary's PAW files with an added f projector. That projector was set by agreement with VASP, so a repeat in VASP isn't wholly independent.", "caveats": ["The barriers rest on the dipoles of the film's faces, which the potential and the assumed amount of hydrogen set, and the standard errors leave that out. The potential feels no long-range field, and nothing keeps a film unpolarised. So a stack's barriers are for the film's middle, between faces whose own can differ by 2 eV. An insulator that is grown on a sheet may meet it quite differently, and its screening of the sheet's gap isn't included.", "A stack has a gap if r²SCAN gives it over 0.3 eV at its one k-point. The others are averaged in, and the mean is unsound if they are the majority.", "The learned potential treated Sm as Y. DFT has Sm with its 4f shell in the core, so the edges leave out any 4f levels.", "By our own rule, a cell is partly crystallised if its cations' strongest Bragg peak is over half a perfect crystal's. Glassy ones have 0.15 to 0.4 of it, and some lie between.", "The hybrid's gaps of these glasses can miss those of real films by about 2 eV either way. Silica's is 9.9 eV against a measured 8.9 (Afanas'ev and Stesmans, 2000).", "The quick quench leaves defects in some films, such as molecules of water, or silicon with under four anions."], "against_photoemission": "This very pair wasn't compared. In the check's TiO₂ on monolayer MoS₂, the barrier for holes is within 0.1 eV of one group's measured value. In the check's TiO₂ on multilayer MoS₂, the barrier for holes is 2.49 eV above one group's measured value. Those two groups' measurements conflict by about 2.5 eV, once the calculated change with thickness is allowed for. Nitrogen moves the valence edge, and this design may miss by another amount.", "this_stack": {"electron_barrier_ev": 0.271, "hole_barrier_ev": 0.883, "r2scan_gap_at_one_k_point_ev": 1.698}, "mean_of_all_stacks": {"electron_barrier_ev": 0.571, "hole_barrier_ev": 0.584, "percent_with_a_gap": 93.75}, "partly_crystallised": false, "strongest_bragg_peak_of_the_cations": 0.354, "closest_pair_across_without_hydrogen": {"atoms": "S–O", "angstrom": 2.81}, "hydrogens_on_no_anion": 0, "oxygens_with_two_or_more_hydrogens": 0, "quench_ps": 13.8, "structure_from_learned_potential": {"lattice_angstrom": [[11.0, 0.0, 0.0], [-5.5, 9.526, 0.0], [0.0, 0.0, 22.856]], "sites_fractional": [["Mo", 0.172, 0.6671, 0.069], ["S", 0.8375, 0.3337, 0.0006], ["S", 0.8374, 0.3332, 0.1371], ["Mo", 0.3381, 0.9999, 0.0685], ["S", 0.0051, 0.6672, 0.0015], ["S", 0.0047, 0.6667, 0.1371], ["Mo", 0.1716, 0.1681, 0.0685], ["S", 0.8378, 0.8336, 0.0012], ["S", 0.8388, 0.8355, 0.1368], ["Mo", 0.3381, 0.5009, 0.069], ["S", 0.0049, 0.1678, 0.0005], ["S", 0.0054, 0.1687, 0.1367], ["Mo", 0.5042, 0.8336, 0.0688], ["S", 0.1721, 0.5011, 0.0009], ["S", 0.1712, 0.5011, 0.1374], ["Mo", 0.5033, 0.3323, 0.069], ["S", 0.1711, 0.0007, 0.0007], ["S", 0.1723, 0.0024, 0.1364], ["Mo", 0.6706, 0.667, 0.0693], ["S", 0.3381, 0.3346, 0.0007], ["S", 0.3368, 0.334, 0.1362], ["Mo", 0.8383, 0.0014, 0.0688], ["S", 0.5047, 0.6669, 0.001], ["S", 0.5042, 0.6681, 0.1371], ["Mo", 0.6714, 0.1668, 0.0685], ["S", 0.3379, 0.833, 0.0007], ["S", 0.3376, 0.8336, 0.1368], ["Mo", 0.8377, 0.4992, 0.0689], ["S", 0.5046, 0.1668, 0.0005], ["S", 0.5055, 0.1657, 0.1361], ["Mo", 0.0051, 0.8343, 0.0691], ["S", 0.669, 0.4987, 0.002], ["S", 0.672, 0.4998, 0.1365], ["Mo", 0.0047, 0.3343, 0.0688], ["S", 0.6712, 0.0002, 0.0008], ["S", 0.6712, 0.0009, 0.1369], ["O", 0.7031, 0.5601, 0.3646], ["Sm", 0.6499, 0.0771, 0.6523], ["Ti", 0.8019, 0.6483, 0.6174], ["O", 0.0231, 0.1174, 0.5765], ["O", 0.9906, 0.0548, 0.2664], ["O", 0.7345, 0.9568, 0.5923], ["O", 0.4324, 0.121, 0.4684], ["O", 0.0115, 0.999, 0.6925], ["N", 0.4162, 0.49, 0.3664], ["O", 0.0486, 0.1458, 0.8024], ["N", 0.5085, 0.4961, 0.2579], ["Ti", 0.0442, 0.2231, 0.3056], ["N", 0.9511, 0.7982, 0.572], ["Ti", 0.4955, 0.1328, 0.3136], ["N", 0.3765, 0.5988, 0.6617], ["O", 0.4315, 0.6365, 0.5486], ["O", 0.5554, 0.1766, 0.5971], ["Sm", 0.0325, 0.5043, 0.3109], ["Ti", 0.2858, 0.9923, 0.5145], ["O", 0.0272, 0.6807, 0.3667], ["O", 0.3991, 0.9644, 0.2721], ["O", 0.0782, 0.5788, 0.6876], ["N", 0.2953, 0.5915, 0.4467], ["Ti", 0.9456, 0.4205, 0.6399], ["O", 0.5827, 0.6137, 0.4594], ["Ti", 0.1781, 0.1955, 0.5279], ["O", 0.1732, 0.6568, 0.5603], ["N", 0.1945, 0.8648, 0.669], ["Ti", 0.4835, 0.6808, 0.4119], ["O", 0.114, 0.4045, 0.3616], ["O", 0.7138, 0.1269, 0.492], ["N", 0.3571, 0.8067, 0.7391], ["Ti", 0.7556, 0.589, 0.8135], ["O", 0.9463, 0.313, 0.8192], ["O", 0.0854, 0.3996, 0.613], ["O", 0.829, 0.2991, 0.698], ["O", 0.7011, 0.9384, 0.7246], ["Ti", 0.0055, 0.648, 0.5286], ["N", 0.2533, 0.0742, 0.5836], ["Ti", 0.5056, 0.2446, 0.7524], ["O", 0.9237, 0.2842, 0.2796], ["Ti", 0.6268, 0.6371, 0.3103], ["O", 0.7991, 0.768, 0.7832], ["O", 0.7855, 0.7524, 0.2696], ["Ti", 0.2246, 0.3998, 0.42], ["O", 0.91, 0.7377, 0.6839], ["O", 0.6703, 0.4085, 0.4528], ["O", 0.9296, 0.4944, 0.4819], ["O", 0.131, 0.8298, 0.7823], ["Ti", 0.0905, 0.935, 0.6305], ["N", 0.893, 0.7052, 0.4623], ["O", 0.4025, 0.9112, 0.5189], ["O", 0.6619, 0.2264, 0.2812], ["Ti", 0.9571, 0.8889, 0.2919], ["Ti", 0.8122, 0.8545, 0.7172], ["O", 0.5705, 0.7555, 0.3407], ["O", 0.3107, 0.1251, 0.769], ["O", 0.2035, 0.3418, 0.2638], ["Sm", 0.7182, 0.3229, 0.5325], ["O", 0.4959, 0.0845, 0.7181], ["O", 0.6684, 0.7015, 0.6725], ["Ti", 0.3549, 0.3527, 0.3004], ["O", 0.4625, 0.2705, 0.3634], ["Ti", 0.2907, 0.139, 0.4077], ["Ti", 0.5497, 0.0239, 0.455], ["N", 0.0777, 0.2485, 0.4734], ["Ti", 0.7719, 0.2093, 0.343], ["N", 0.3707, 0.196, 0.259], ["Ti", 0.2408, 0.4093, 0.6436], ["O", 0.659, 0.2606, 0.7985], ["Ti", 0.3292, 0.7131, 0.5122], ["O", 0.9641, 0.9072, 0.3735], ["O", 0.5707, 0.4078, 0.563], ["N", 0.4677, 0.8519, 0.6265], ["O", 0.5272, 0.8433, 0.4509], ["O", 0.5787, 0.4501, 0.7946], ["O", 0.6782, 0.6741, 0.5634], ["N", 0.1752, 0.2012, 0.3688], ["O", 0.8318, 0.2366, 0.5889], ["Sm", 0.4687, 0.5184, 0.734], ["O", 0.0903, 0.8492, 0.2629], ["Ti", 0.4769, 0.4886, 0.5269], ["O", 0.8558, 0.963, 0.4827], ["Ti", 0.8382, 0.3543, 0.7768], ["Ti", 0.2344, 0.8565, 0.3049], ["Ti", 0.8525, 0.0957, 0.5471], ["N", 0.2389, 0.3309, 0.713], ["N", 0.5596, 0.9551, 0.8455], ["Ti", 0.0272, 0.6945, 0.7307], ["N", 0.252, 0.9663, 0.371], ["Ti", 0.5259, 0.4328, 0.4111], ["N", 0.8847, 0.5494, 0.7781], ["Ti", 0.1477, 0.1492, 0.7471], ["Ti", 0.8186, 0.7882, 0.5086], ["N", 0.1535, 0.0452, 0.4693], ["Ti", 0.5332, 0.8499, 0.7773], ["Ti", 0.4471, 0.2544, 0.6124], ["O", 0.2468, 0.6872, 0.2987], ["O", 0.7927, 0.6103, 0.8905], ["O", 0.3196, 0.351, 0.5818], ["O", 0.8907, 0.1293, 0.3701], ["Ti", 0.0024, 0.0929, 0.4221], ["Ti", 0.0704, 0.8346, 0.414], ["O", 0.5061, 0.6858, 0.7949], ["O", 0.1566, 0.8054, 0.4816], ["N", 0.5907, 0.0913, 0.3765], ["Ti", 0.8308, 0.5311, 0.4156], ["N", 0.867, 0.5214, 0.5956], ["Ti", 0.5395, 0.7375, 0.6166], ["O", 0.8471, 0.3916, 0.3696], ["N", 0.5013, 0.3363, 0.6845], ["N", 0.3709, 0.3478, 0.4695], ["Ti", 0.2978, 0.7302, 0.6655], ["Ti", 0.2975, 0.9422, 0.7391], ["H", 0.4291, 0.2338, 0.2219], ["H", 0.3371, 0.6983, 0.2886], ["H", 0.5459, 0.4888, 0.2182], ["H", 0.2775, 0.1153, 0.2445], ["H", 0.5941, 0.0598, 0.8441], ["H", 0.9842, 0.2471, 0.8163], ["H", 0.8832, 0.6395, 0.9077], ["H", 0.5607, 0.924, 0.8871]]}, "structure_after_r2scan": {"lattice_angstrom": [[11.0, 0.0, 0.0], [-5.5, 9.526, 0.0], [0.0, 0.0, 22.856]], "sites_fractional": [["Mo", 0.1666, 0.6663, 0.0653], ["S", 0.8324, 0.3331, 0.9962], ["S", 0.8327, 0.3329, 0.1334], ["Mo", 0.332, 0.9991, 0.0651], ["S", 0.0003, 0.6664, 0.9977], ["S", 0.9988, 0.6653, 0.1336], ["Mo", 0.1651, 0.1663, 0.0646], ["S", 0.8323, 0.8326, 0.9966], ["S", 0.833, 0.8342, 0.1331], ["Mo", 0.3326, 0.5001, 0.0653], ["S", 0.999, 0.1667, 0.9961], ["S", 0.9989, 0.1669, 0.133], ["Mo", 0.4995, 0.8335, 0.0651], ["S", 0.1664, 0.5, 0.9967], ["S", 0.1652, 0.4995, 0.1339], ["Mo", 0.4978, 0.3318, 0.0655], ["S", 0.1655, 0.9994, 0.9966], ["S", 0.1655, 0.0003, 0.1332], ["Mo", 0.6658, 0.6665, 0.0653], ["S", 0.3325, 0.3334, 0.9967], ["S", 0.3305, 0.3326, 0.133], ["Mo", 0.8329, 0.0001, 0.0648], ["S", 0.4995, 0.6666, 0.9968], ["S", 0.4993, 0.6674, 0.1336], ["Mo", 0.6665, 0.1665, 0.0649], ["S", 0.3327, 0.833, 0.9967], ["S", 0.3326, 0.8329, 0.1336], ["Mo", 0.8319, 0.4987, 0.0649], ["S", 0.4987, 0.166, 0.9967], ["S", 0.4999, 0.165, 0.133], ["Mo", 0.9991, 0.8332, 0.0652], ["S", 0.6627, 0.4973, 0.9979], ["S", 0.6664, 0.4992, 0.1332], ["Mo", 0.999, 0.3332, 0.0648], ["S", 0.6661, 0.9998, 0.9966], ["S", 0.6667, 0.0002, 0.1335], ["O", 0.7017, 0.5629, 0.3628], ["Sm", 0.6554, 0.0767, 0.6554], ["Ti", 0.8177, 0.6544, 0.6198], ["O", 0.0217, 0.1124, 0.5761], ["O", 0.9954, 0.0552, 0.2654], ["O", 0.741, 0.9552, 0.5932], ["O", 0.433, 0.1202, 0.4698], ["O", 0.0195, 0.9999, 0.6957], ["N", 0.4076, 0.4873, 0.3662], ["O", 0.0541, 0.1416, 0.8062], ["N", 0.5066, 0.4967, 0.2574], ["Ti", 0.0381, 0.2209, 0.3045], ["N", 0.9775, 0.8024, 0.5758], ["Ti", 0.4904, 0.1343, 0.3143], ["N", 0.3823, 0.5972, 0.6604], ["O", 0.4426, 0.6352, 0.548], ["O", 0.5564, 0.1795, 0.6005], ["Sm", 0.0292, 0.5072, 0.3067], ["Ti", 0.2882, 0.9917, 0.5163], ["O", 0.0223, 0.6809, 0.3689], ["O", 0.3998, 0.9664, 0.2726], ["O", 0.0875, 0.5808, 0.6887], ["N", 0.2905, 0.5798, 0.451], ["Ti", 0.9512, 0.4218, 0.6414], ["O", 0.5686, 0.5997, 0.4583], ["Ti", 0.1727, 0.1927, 0.5256], ["O", 0.1823, 0.6626, 0.5615], ["N", 0.2097, 0.8698, 0.6739], ["Ti", 0.4763, 0.67, 0.411], ["O", 0.1054, 0.3997, 0.3613], ["O", 0.7075, 0.1185, 0.4933], ["N", 0.3761, 0.8092, 0.7375], ["Ti", 0.7604, 0.5824, 0.8161], ["O", 0.9566, 0.3145, 0.8229], ["O", 0.0893, 0.4018, 0.6116], ["O", 0.8383, 0.3016, 0.7003], ["O", 0.7071, 0.9365, 0.731], ["Ti", 0.02, 0.6537, 0.5309], ["N", 0.2591, 0.0758, 0.586], ["Ti", 0.5115, 0.2492, 0.7557], ["O", 0.915, 0.2782, 0.2784], ["Ti", 0.6313, 0.6422, 0.3078], ["O", 0.7996, 0.7586, 0.7857], ["O", 0.7892, 0.7541, 0.2671], ["Ti", 0.2162, 0.3928, 0.4189], ["O", 0.92, 0.7397, 0.6876], ["O", 0.6713, 0.4158, 0.4514], ["O", 0.9347, 0.5005, 0.4813], ["O", 0.145, 0.8221, 0.7866], ["Ti", 0.1061, 0.9391, 0.6347], ["N", 0.8949, 0.7118, 0.4641], ["O", 0.4029, 0.9138, 0.5223], ["O", 0.657, 0.2291, 0.2821], ["Ti", 0.96, 0.889, 0.2919], ["Ti", 0.8189, 0.8525, 0.7209], ["O", 0.575, 0.7554, 0.3427], ["O", 0.3152, 0.1264, 0.7704], ["O", 0.1983, 0.3448, 0.2636], ["Sm", 0.717, 0.3228, 0.5315], ["O", 0.5049, 0.0892, 0.7235], ["O", 0.6777, 0.7059, 0.674], ["Ti", 0.3493, 0.3544, 0.2989], ["O", 0.4574, 0.27, 0.3631], ["Ti", 0.2864, 0.147, 0.41], ["Ti", 0.5434, 0.02, 0.4556], ["N", 0.0693, 0.244, 0.4731], ["Ti", 0.7673, 0.2116, 0.3426], ["N", 0.3631, 0.1934, 0.2596], ["Ti", 0.2423, 0.409, 0.6434], ["O", 0.6702, 0.2634, 0.8015], ["Ti", 0.3429, 0.7143, 0.5128], ["O", 0.9605, 0.9068, 0.373], ["O", 0.5638, 0.4058, 0.5613], ["N", 0.4737, 0.8465, 0.6226], ["O", 0.5068, 0.8321, 0.4514], ["O", 0.5807, 0.4435, 0.7988], ["O", 0.7054, 0.6882, 0.5639], ["N", 0.1692, 0.1986, 0.3681], ["O", 0.8357, 0.2368, 0.5901], ["Sm", 0.4659, 0.5213, 0.7404], ["O", 0.0893, 0.8425, 0.2638], ["Ti", 0.4625, 0.4724, 0.5227], ["O", 0.8531, 0.9661, 0.4815], ["Ti", 0.847, 0.3536, 0.7794], ["Ti", 0.2371, 0.859, 0.3067], ["Ti", 0.8541, 0.0964, 0.5475], ["N", 0.2345, 0.3304, 0.7143], ["N", 0.5355, 0.9659, 0.8455], ["Ti", 0.0363, 0.693, 0.7336], ["N", 0.2513, 0.9698, 0.3716], ["Ti", 0.5352, 0.4376, 0.4061], ["N", 0.8905, 0.5478, 0.7788], ["Ti", 0.1521, 0.149, 0.7496], ["Ti", 0.8507, 0.8103, 0.5157], ["N", 0.1448, 0.0386, 0.4701], ["Ti", 0.5421, 0.8561, 0.7827], ["Ti", 0.4479, 0.2562, 0.6145], ["O", 0.2554, 0.6923, 0.3081], ["O", 0.8065, 0.6083, 0.8924], ["O", 0.3135, 0.3454, 0.5812], ["O", 0.8842, 0.1271, 0.3689], ["Ti", 0.9896, 0.0864, 0.4208], ["Ti", 0.0734, 0.8409, 0.4146], ["O", 0.5104, 0.693, 0.8044], ["O", 0.1609, 0.8072, 0.4808], ["N", 0.588, 0.0932, 0.3776], ["Ti", 0.8424, 0.5405, 0.4188], ["N", 0.873, 0.523, 0.597], ["Ti", 0.5488, 0.7348, 0.6157], ["O", 0.8441, 0.3932, 0.3695], ["N", 0.5059, 0.3379, 0.6872], ["N", 0.3576, 0.3306, 0.4672], ["Ti", 0.3078, 0.7332, 0.6649], ["Ti", 0.3101, 0.9412, 0.7444], ["H", 0.4191, 0.2262, 0.2217], ["H", 0.3454, 0.7065, 0.2953], ["H", 0.5386, 0.4875, 0.2167], ["H", 0.267, 0.1135, 0.2471], ["H", 0.5888, 0.0729, 0.8443], ["H", 0.9932, 0.2478, 0.8206], ["H", 0.9014, 0.6407, 0.9056], ["H", 0.5037, 0.9304, 0.8867]]}, "definitions": "The barrier for holes is the channel's valence edge less the insulator's, and that for electrons is the insulator's conduction edge less the channel's. By our own rule, the glass's valence edge passes over one filled level for every 20 anions, which in oxides usually puts it 0.2 to 0.7 eV under the highest, and with nitrogen can put it further. Its conduction edge passes over up to as many empty levels that are spread over fewer than ten atoms.", "run_times": ["r²SCAN and HSE06 on the channel in our DFT code, 2 runs (3 to 12 atoms): 8 to 30 s each on 16 vCPUs (AMD EPYC, Intel Xeon).", "melt, quench and vibrations of the glass with PET-MAD, 6 runs (105 atoms): 2,198 to 2,518 s each on 4 vCPUs (AMD EPYC).", "r²SCAN relaxation of the glass in our DFT code, 6 runs (105 atoms): 183 to 1,029 s each on 16 vCPUs (AMD EPYC, Intel Xeon).", "levels of the glass in our DFT code, once with HSE06 and twice with dielectric-dependent PBE0, 6 runs (105 atoms): 328 to 604 s each on 16 vCPUs (AMD EPYC, Intel Xeon).", "melt and quench of the film with PET-MAD, 16 runs (122 atoms): 1,576 to 4,232 s each on 4 vCPUs (AMD EPYC).", "relaxation of the sheet on the film with PET-MAD and D3, 16 runs (158 atoms): 434 to 843 s each on 4 vCPUs (AMD EPYC).", "r²SCAN+rVV10 relaxation of the stack in our DFT code, 16 runs (158 atoms): 72 to 212 s each on 16 vCPUs (AMD EPYC, Intel Xeon)."]}